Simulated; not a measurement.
{"material": "amorphous C₉₀Si₁₀ at 3.235 g/cm³", "nominal_atomic_percent": {"C": 90.0, "Si": 10.0}, "how_its_cells_were_made": "Learned potentials (NEPs) cooled 6 melts of about 100 atoms (starting temperature 5300 to 5700 K) at 13 to 750 K/ps, at the stated density. Of several coolings of each, the amorphous one of lowest energy was annealed by the learned potential PET-MAD. The amorphous ones were 5 from NEP89. VASP, in r²SCAN+rVV10 without spin, then relaxed each glass's atoms at 0 K. Springs hindered gas molecules from forming while it was hot. The density is an input. So fast a quench leaves far more dangling bonds than a real film has, and the composition may really crystallise or unmix.", "remarks": ["Some of these results are doubtful; see the notes after them."], "cells": 5, "density": {"method": "It's an input.", "g_per_cm3": 3.24}, "pressure": {"method": "The static pressure at that density, in r²SCAN+rVV10 by our DFT code.", "known_error": "It was within 1.5 GPa of VASP's in 19 films. It depends on the quench, and isn't a prediction of a deposited film's stress.", "gpa": 9.8}, "thermal_conductivity": {"method": "Calculated by the harmonic theory of Allen and Feldman, in r²SCAN+rVV10 without spin, by our plane-wave PAW DFT code. That relaxed each cell's atoms again at its volume, to 0.003 eV/Å, and found its force constants by perturbation theory, at 500 eV and the k-point (¼, ¼, ¼). They were interpolated to 4×4×4 wavevectors. The long-ranged forces of the Born charges are left out in every cell, where the filled and empty levels at that k-point, which may be a defect's, lie within 0.5 eV, and the levels there are smeared by 0.05 eV. A mode's diffusivity sums its couplings to the others by the heat flux, and we gave that sum's delta function a Gaussian's standard deviation of 2.8 to 2.9 meV, which is four spacings of the lower half of the modes. The modes have Bose–Einstein statistics, and the structure is frozen at every temperature. Anharmonicity, the long free paths of sound waves, any electrons' heat and a film's interfaces are left out.", "known_error": "It failed its check, and can read far too low. For 17 films of silicon nitride, silicon and carbon at room temperature, it gave a median 0.7 of the measured value, and 0.4 to 1.0 for eight in ten. It told them apart no better than one constant does. Hydrogenated silicon came out at a third of the measured value, and a bulk diamond-like carbon at under a tenth. Three carbon films read 0.8 to 1.5 at room temperature, and 0.4 to 0.9 at 100 K.", "numerical_tests": "In tests on ten networks' cells, more k-points moved the value at 300 K by 1% or less, and the Born charges' forces by up to 3%. Twice the atoms raised silicon's by 11%. VASP's force constants, with our own sum, agreed within about 1% in one cell.", "cautions": ["Some of these results are doubtful; see the notes after them."], "at_300_k_w_per_m_k": 1.76, "its_standard_error_over_the_cells": 0.04, "by_cell_at_300_k_w_per_m_k": {"1": 1.85, "2": 1.68, "3": 1.75, "4": 1.68, "5": 1.86}, "thermal_diffusivity_at_300_k_mm2_per_s": 0.827, "by_temperature_w_per_m_k": {"100 K": 0.408, "150 K": 0.77, "200 K": 1.14, "250 K": 1.47, "300 K": 1.76, "400 K": 2.2, "500 K": 2.49, "600 K": 2.68}, "notes_on_the_results": {"cautions": ["In cells 1, 4 and 5, halving or doubling the Gaussian changes the value at 300 K by 10 to 18%.", "In every cell, halving or doubling the Gaussian changes the value at 100 K by 27 to 48%."]}}, "minimum_thermal_conductivity": {"method": "Cahill and Pohl's formula, for comparison, with the speeds of sound from Voigt's averages of VASP's r²SCAN+rVV10 elastic constants. For those a learned potential proposed how the ions follow a strain.", "known_error": "For 17 films, the value at 300 K was a median 0.75 of the measured one, and 0.55 to 1.5 for eight in ten. It told them apart no better than one constant does.", "longitudinal_and_transverse_speeds_km_per_s": [14.4, 9.0], "at_300_k_w_per_m_k": 1.9, "at_high_temperature_w_per_m_k": 4.9}, "thermodynamics": {"method": "Our harmonic sums over the same r²SCAN+rVV10 modes of our DFT code, at constant volume.", "known_error": "They weren't checked against measurements. They leave out anharmonicity, expansion, the glass transition and the configurational entropy.", "heat_capacity_j_per_g_k": {"100 K": 0.0779, "150 K": 0.197, "200 K": 0.344, "250 K": 0.503, "300 K": 0.659, "400 K": 0.934, "500 K": 1.14, "600 K": 1.3}, "vibrational_entropy_at_300_k_j_per_k_and_mole_of_atoms": 4.85, "zero_point_energy_mev_per_atom": 157.0}, "vibrations": {"method": "Our sums over the same harmonic r²SCAN+rVV10 modes and Allen–Feldman diffusivities of our DFT code, with the cells pooled. A participation ratio is 1 where all atoms share a mode's energy equally.", "known_error": "They weren't checked against measurements. In four cells of various glasses, VASP's wavenumbers agreed within about 5 cm⁻¹ (root mean square). So small a cell describes the lowest band poorly, and overstates a localised mode's participation ratio.", "columns": ["per cent of the modes", "their mean diffusivity in mm²/s", "per cent of the conductivity at 300 K", "their mean participation ratio at Γ"], "by_wavenumber_per_cm": {"0 to 100": [0.1, 7.592, 2.4, null], "100 to 200": [1.4, 2.657, 11.8, 0.05], "200 to 300": [3.9, 1.424, 16.5, 0.18], "300 to 400": [6.4, 0.869, 14.9, 0.25], "400 to 500": [7.2, 0.827, 13.7, 0.38], "500 to 600": [8.2, 0.772, 12.2, 0.48], "600 to 700": [8.8, 0.737, 10.3, 0.5], "700 to 800": [9.1, 0.66, 7.6, 0.51], "800 to 900": [9.4, 0.545, 5.1, 0.46], "900 to 1000": [9.4, 0.405, 2.9, 0.4], "1000 to 1100": [9.9, 0.282, 1.6, 0.38], "1100 to 1200": [10.0, 0.188, 0.8, 0.33], "1200 to 1300": [8.2, 0.106, 0.3, 0.24], "1300 to 1400": [3.9, 0.04, 0.0, 0.11], "1400 to 1500": [1.7, 0.01, 0.0, 0.05], "1500 to 1600": [1.2, 0.005, 0.0, 0.03], "1600 to 1700": [0.9, 0.007, 0.0, 0.03], "1700 to 1800": [0.3, 0.0, 0.0, 0.02], "1800 to 1900": [0.1, 0.0, 0.0, 0.02]}}, "notes_on_the_results": {"remarks": ["1 of the 6 melts ended with crystallites or stacked layers, and is left out."]}, "run_times": ["r²SCAN+rVV10 relaxation, perturbation theory and Allen–Feldman sums in our DFT code, 5 runs (100 atoms): 271 to 331 s each on 16 vCPUs (AMD EPYC)."]}